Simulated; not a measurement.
{"formula": "Sr2ScSbO6", "space_group": "C2/m", "property": "infrared spectrum", "method": {"name": "r²SCAN, from the harmonic vibrations at Γ and the Born charges", "program": "dft", "known_error": "In our tests of r²SCAN on 200 measured infrared and Raman lines of 41 crystals, half of the frequencies were within 1.6% and nine in ten within 7%, soft ones worst, but no intensity was compared with a measurement."}, "notes": ["By symmetry, the optical modes are 7Ag + 5Bg, seen in Raman spectra alone; and 6Au + 9Bu, seen in infrared spectra alone.", "Only a few kinds of bond are examined in naming a mode's motion, so it may also stretch others.", "The lines are at their harmonic, transverse frequencies. Stability away from Γ wasn't calculated. Intensities are areas, averaged over directions and for a mole of the formula as it's written. A relative one has the largest as 100, and is null where symmetry forbids the line. Brackets give the direction of the field that is absorbed. Only the main shares of the kinetic energy are given.", "The values leave out spin–orbit coupling.", "The remaining notes are on the crystal's structure and ground state.", "The gap in r²SCAN is typically 20 to 30% too narrow, by our tests."], "caution": "Some of these results are doubtful; see the notes after them.", "values": {"infrared_active_lines": 15, "strongest_line_cm-1": 284, "its_intensity_km_per_mol": 1335, "total_intensity_km_per_mol": 9045, "highest_polar_longitudinal_frequency_cm-1": 765, "lines": [{"frequency_cm-1": 55, "symmetry": "Bg", "relative_intensity": null, "raman_active": true, "kinetic_energy": "O 99%"}, {"frequency_cm-1": 66, "symmetry": "Bg", "relative_intensity": null, "raman_active": true, "kinetic_energy": "O 89%"}, {"frequency_cm-1": 124, "symmetry": "Au (∥ b)", "relative_intensity": 35, "raman_active": false, "kinetic_energy": "Sr 56%, O 27%"}, {"frequency_cm-1": 130, "symmetry": "Bg", "relative_intensity": null, "raman_active": true, "kinetic_energy": "Sr 87%"}, {"frequency_cm-1": 133, "symmetry": "Ag", "relative_intensity": null, "raman_active": true, "kinetic_energy": "Sr 99%"}, {"frequency_cm-1": 140, "symmetry": "Bu (⊥ b)", "relative_intensity": 29, "raman_active": false, "kinetic_energy": "Sr 59%, O 21%, Sb 17%"}, {"frequency_cm-1": 142, "symmetry": "Ag", "relative_intensity": null, "raman_active": true, "kinetic_energy": "Sr 88%"}, {"frequency_cm-1": 163, "symmetry": "Bu (⊥ b)", "relative_intensity": 22, "raman_active": false, "kinetic_energy": "Sr 59%, Sb 20%, O 17%"}, {"frequency_cm-1": 200, "symmetry": "Ag", "relative_intensity": null, "raman_active": true, "kinetic_energy": "O 88%"}, {"frequency_cm-1": 239, "symmetry": "Au (∥ b)", "relative_intensity": 0, "raman_active": false, "kinetic_energy": "O 95%"}, {"frequency_cm-1": 261, "symmetry": "Au (∥ b)", "relative_intensity": 7, "raman_active": false, "kinetic_energy": "O 98%"}, {"frequency_cm-1": 284, "symmetry": "Bu (⊥ b)", "relative_intensity": 100, "raman_active": false, "kinetic_energy": "O 49%, Sc 39%"}, {"frequency_cm-1": 289, "symmetry": "Bu (⊥ b)", "relative_intensity": 81, "raman_active": false, "kinetic_energy": "O 59%, Sc 33%"}, {"frequency_cm-1": 289, "symmetry": "Au (∥ b)", "relative_intensity": 96, "raman_active": false, "kinetic_energy": "O 53%, Sc 37%"}, {"frequency_cm-1": 309, "symmetry": "Bu (⊥ b)", "relative_intensity": 30, "raman_active": false, "kinetic_energy": "O 78%, Sc 19%"}, {"frequency_cm-1": 355, "symmetry": "Au (∥ b)", "relative_intensity": 1, "raman_active": false, "kinetic_energy": "Sc 49%, Sb 41%"}, {"frequency_cm-1": 360, "symmetry": "Bu (⊥ b)", "relative_intensity": 14, "raman_active": false, "kinetic_energy": "Sc 43%, Sb 39%, O 18%"}, {"frequency_cm-1": 366, "symmetry": "Bu (⊥ b)", "relative_intensity": 21, "raman_active": false, "kinetic_energy": "Sb 38%, Sc 37%, O 25%"}, {"frequency_cm-1": 395, "symmetry": "Bg", "relative_intensity": null, "raman_active": true, "kinetic_energy": "O 99%"}, {"frequency_cm-1": 406, "symmetry": "Ag", "relative_intensity": null, "raman_active": true, "kinetic_energy": "O 99%"}, {"frequency_cm-1": 419, "symmetry": "Ag", "relative_intensity": null, "raman_active": true, "kinetic_energy": "O 100%"}, {"frequency_cm-1": 568, "symmetry": "Ag", "relative_intensity": null, "raman_active": true, "kinetic_energy": "O 100%", "motion": "stretches Sb–O and Sc–O"}, {"frequency_cm-1": 568, "symmetry": "Bg", "relative_intensity": null, "raman_active": true, "kinetic_energy": "O 100%", "motion": "stretches Sb–O and Sc–O"}, {"frequency_cm-1": 628, "symmetry": "Au (∥ b)", "relative_intensity": 85, "raman_active": false, "kinetic_energy": "O 94%", "motion": "stretches Sb–O and Sc–O"}, {"frequency_cm-1": 631, "symmetry": "Bu (⊥ b)", "relative_intensity": 79, "raman_active": false, "kinetic_energy": "O 94%", "motion": "stretches Sb–O and Sc–O"}, {"frequency_cm-1": 644, "symmetry": "Bu (⊥ b)", "relative_intensity": 76, "raman_active": false, "kinetic_energy": "O 95%", "motion": "stretches Sb–O and Sc–O"}, {"frequency_cm-1": 784, "symmetry": "Ag", "relative_intensity": null, "raman_active": true, "kinetic_energy": "O 100%", "motion": "stretches Sb–O and Sc–O"}]}, "structure": {"cell": {"a": 9.837, "b": 5.686, "c": 5.719, "beta": 125.42}, "sites": [["Sr", "4i", 0.2495, 0, 0.7449], ["Sc", "2a", 0, 0, 0], ["Sb", "2d", 0, 0.5, 0.5], ["O", "4i", 0.2569, 0, 0.1962], ["O", "8j", 0.0323, 0.2556, 0.2897]], "relaxed_in": "r²SCAN", "starting_structure": "a calculated one from the Open Quantum Materials Database"}, "ground_state": {"method": "r²SCAN", "program": "dft", "energy_above_hull_meV_per_atom": 0, "magnetic_order": "none"}, "notes_on_the_results": {"notes": ["The second strongest line, at 289 cm⁻¹, is 96% as strong as the strongest, so a small error could make them change places.", "The Born charges, as means over directions and each element's atoms, are 2.50 for Sr, 4.28 for Sc, 5.00 for Sb and −2.38 for O. A line's dipole needn't follow from the mean Born charges, since their principal values run from −3.45 to −1.79 for O."]}, "run_times": {"this_property": ["r²SCAN DFPT Γ-point phonons, permittivity and Born charges with their ground state (10 atoms, 4×4×4 k-mesh, further k-points of its own for the field's response): 33 s on 16 vCPUs (Intel Xeon)."]}}